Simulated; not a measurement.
{"formula": "TlPbPS4", "space_group": "Pnma", "property": "band gap", "method": {"name": "HSE06, without phonons or spin–orbit coupling, but for the values that name the coupling", "program": "dft", "known_error": "In our tests on 56 compounds of Tl, Pb or Bi, HSE06 without spin–orbit coupling missed the measured gap by 0.5 eV on average, and was usually too wide."}, "notes": ["The change that spin–orbit coupling makes to the gap is from HSE06 made self-consistent with it.", "In our tests on 16 gaps under 4 eV, HSE06 with the coupling was 0.2 eV narrower than measured on average, and it can be 1 eV narrower in an ionic crystal."], "structure": {"cell": {"a": 12.284, "b": 6.571, "c": 8.663}, "sites": [["Tl", "4c", 0.1063, 0.25, 0.1263], ["Pb", "4c", 0.1313, 0.25, 0.6066], ["P", "4c", 0.3468, 0.25, 0.8738], ["S", "4c", 0.432, 0.25, 0.0776], ["S", "4c", 0.4489, 0.25, 0.6873], ["S", "8d", 0.2469, 0.0014, 0.8641]], "relaxed_in": "r²SCAN+rVV10", "starting_structure": "a measured one from the Crystallography Open Database"}, "values": {"band_gap_eV": 2.75, "gap_type": "direct", "valence_top_at": "Γ", "conduction_bottom_at": "Γ", "least_direct_gap_eV": 2.75, "band_gap_with_spin_orbit_eV": 2.46, "least_direct_gap_with_spin_orbit_eV": 2.46}, "ground_state": {"method": "r²SCAN+rVV10", "program": "dft", "energy_above_hull_meV_per_atom": 0, "band_gap_eV": 2.25, "band_gap_with_spin_orbit_eV": 2.06, "magnetic_order": "none"}, "run_times": {"this_property": ["HSE06 single point with band energies (28 atoms, 18 k-points, bands at 7 k-points): 47 s on 32 vCPUs (AMD EPYC).", "HSE06 single point with band energies (28 atoms, 8 k-points, bands at 2 k-points): 26 s on 16 vCPUs (AMD EPYC).", "HSE06+SOC single point with band energies (28 atoms, 8 k-points, bands at 2 k-points): 2.7 min on 32 vCPUs (AMD EPYC).", "Together these used 2.0 vCPU-hours."]}}